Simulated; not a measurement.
{"formula": "Cs2CdBrCl3", "space_group": "Immm", "property": "effective masses", "method": {"name": "r²SCAN+rVV10 without spin–orbit coupling or phonons, as the bare bands' conductivity masses, averaged over each edge's carriers at 300 K", "program": "The DFT code and BoltzTraP2 26.3.1", "known_error": "In our tests against HSE06 with spin–orbit coupling, r²SCAN's mean masses were 8% off for the electrons of 12 semiconductors and 13% off for the holes of nine, which were mostly too light."}, "notes": ["A carrier's mass is the harmonic mean over directions.", "The distance to the next band is the least at one k-point, among the states within 0.1 eV of the edge.", "Values are capped at 50 mₑ. A heavier mass is only rough, and the interpolation's noise can make it far too light.", "Coordinates of k are in the reciprocal axes of the conventional cell.", "The remaining notes are on the crystal's structure and ground state.", "The gap of a halide in r²SCAN+rVV10 is typically 25 to 35% too narrow, by our tests."], "structure": {"cell": {"a": 5.261, "b": 5.433, "c": 16.946}, "sites": [["Cs", "4i", 0, 0, 0.3556], ["Cd", "2a", 0, 0, 0], ["Br", "2d", 0.5, 0, 0.5], ["Cl", "2b", 0, 0.5, 0.5], ["Cl", "4i", 0, 0, 0.1542]], "relaxed_in": "r²SCAN+rVV10", "starting_structure": "a calculated one from the Alexandria database"}, "values": {"electron_mass_mₑ": 0.51, "electron_masses_by_direction_mₑ": {"along b": 0.38, "along a": 0.42, "along c": 1.1}, "electron_density_of_states_mass_mₑ": 0.54, "effective_density_of_conduction_states_at_300_K_per_cm3": 9.9e+18, "conduction_bottom_at": "Γ", "distance_to_the_next_conduction_band_eV": 2.01, "hole_mass_mₑ": 0.84, "hole_masses_by_direction_mₑ": {"along b": 0.42, "along a": 0.82, "along c": "over 50"}, "hole_density_of_states_mass_mₑ": 1.9, "effective_density_of_valence_states_at_300_K_per_cm3": 6.6e+19, "valence_top_at": "zone-boundary point k = (0.5, 0.5, 0)", "distance_to_the_next_valence_band_eV": 0.21}, "ground_state": {"method": "r²SCAN+rVV10", "program": "dft", "energy_above_hull_meV_per_atom": 28, "magnetic_order": "none"}, "notes_on_the_results": {"notes": ["Holes, whose edge lies at the zone-boundary point k = (0.5, 0.5, 0): 0.42 mₑ along b, 0.82 along a and 590 along c, with a harmonic mean of 0.84. Their density-of-states mass, with all bands and valleys, is 1.90 mₑ. At the edge's own wavevector, the next band lies 0.30 eV lower. Among the states within 0.1 eV of the edge, that vertical distance falls to about 0.21 eV."]}, "run_times": {"this_property": ["r²SCAN+rVV10 single point with band energies (7 atoms, 36 k-points, bands at 48 k-points): 16 s on 4 vCPUs (Intel Xeon).", "r²SCAN+rVV10 single point with band energies, 5 runs (7 atoms, 36 k-points): from 4 s (bands at 200 k-points) to 13 s (bands at 320 k-points) on 16 vCPUs, summing to 42 s.", "BoltzTraP2, band interpolation and Boltzmann transport (7 atoms, 5 bands, 696 irreducible k-points): 18 s on 4 vCPUs (AMD EPYC).", "Together these used 13 vCPU-minutes."]}}